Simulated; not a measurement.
{"formula": "Y3Ga5O12", "space_group": "Ia-3d", "property": "each d shell's own U and V, and the gap and moments with them", "method": {"name": "linear response for U and V, starting from the crystal as relaxed in r²SCAN", "program": "dft", "settings": {"element": "Y"}, "run_in": "PBEsol+U+V", "as_run": ["The DFT code calculated U and V by linear response in PBEsol, without spin and with no atom moved, and repeated that until they were self-consistent."], "by_quantity": ["band gap: PBEsol with its own U and V"], "in_general": "U, the repulsion within a d shell, and V, that with the ligands' p shells, come from their occupations' response to shifted levels, self-consistently in PBEsol, on the ground state's structure and magnetic order. A U belongs to its functional and orbitals, here the 2+ ions'. Gaps missed measured ones by 0.7 eV on average. A 3d oxide's valence top can be falsely O p, as in LiCoO₂. The DFT code calculates the states, their responses and each U and V. Our own scripts take means, gaps and orbitals' shares from its outputs, and the middle of any V that it gives only as a range.", "caveats": ["U and V are calculated, but the orbitals on which they act were chosen here partly for giving gaps nearer to some measured ones, perhaps including this crystal's."]}, "notes": ["The DFT code calculated U and V by linear response in PBEsol, without spin and with no atom moved, and repeated that until they were self-consistent."], "values": {"mean_U_by_linear_response_in_eV": 2.77, "mean_V_to_the_ligands_by_linear_response_in_eV": 0.59, "band_gap_by_PBEsol+U+V_in_eV": 3.54, "largest_moment_of_an_atom_by_PBEsol+U+V_in_μB": 0, "d_share_of_the_valence-band_top_by_PBEsol+U+V_in_%": 1}, "structure": {"cell": {"a": 12.282}, "sites": [["Y", "24c", 0.125, 0, 0.25], ["Ga", "16a", 0, 0, 0], ["Ga", "24d", 0.375, 0, 0.25], ["O", "96h", 0.0276, 0.0552, 0.6499]], "relaxed_in": "r²SCAN", "starting_structure": "a measured one from the Crystallography Open Database"}, "notes_on_the_results": {"notes": ["U: Y 2.77 eV. V: Y–O 0.57 eV at 2.34 Å and 0.62 eV at 2.44 Å.", "Raising the d levels of one Y atom drives electrons out of its shell at 0.170 per eV with the potential held, and at 0.119 once the other electrons have responded. U is roughly the difference of those two rates' reciprocals.", "Occupations of the natural d orbitals, out of 1: Y, 1.18 electrons, 0.17, 0.14 × 2, 0.08, 0.06 of each spin.", "Band gap: U and V give 3.54 eV, the same U alone gives 3.52 eV, and plain PBEsol gives 3.54 eV.", "Within 0.3 eV of the k-mesh's band edges, the valence band is 95% O p, and the conduction band 5% O p, 3% Y d and 92% other orbitals. Here d is counted on the 2+ ions' orbitals, and the other orbitals are all the rest, such as s bands and the other cations' empty shells."]}, "run_times": {"this_calculation": ["PBEsol+U+V self-consistent Hubbard parameters by DFPT with ground states and bands (80 atoms, 2×2×2 k-mesh, 1×1×1 q-mesh): 11 min on 60 vCPUs (AMD EPYC)."]}}